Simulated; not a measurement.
{"material": "amorphous C₇₆H₁₄B₁₀ at 1.926 g/cm³", "nominal_atomic_percent": {"B": 10.0, "C": 76.0, "H": 14.0}, "how_its_cells_were_made": "Learned potentials (NEPs) cooled 6 melts of about 109 atoms (starting temperature 4000 K) at 35 to 140 K/ps, at the stated density. Of several coolings of each, the amorphous one of lowest energy was annealed by the learned potential PET-MAD. The amorphous ones were 4 from NEP89. VASP, in r²SCAN+rVV10 without spin, then relaxed each glass's atoms at 0 K. Springs hindered gas molecules from forming while it was hot. The density is an input. So fast a quench leaves far more dangling bonds than a real film has, and the composition may really crystallise or unmix.", "cell": "Number 3 of 4. One cell's values scatter about the glass's.", "atoms_in_the_cell": {"B": 11, "C": 82, "H": 15}, "structure": {"method": "A learned potential's quench, last relaxed in r²SCAN+rVV10 by our DFT code.", "cubic_cell_side_angstrom": 9.881, "positions_angstrom": {"B": [[0.08, 2.41, 5.1], [5.17, 8.81, 1.71], [8.89, 4.68, 5.91], [3.19, 3.81, 5.64], [8.93, 1.64, 3.1], [5.61, 5.38, 4.57], [5.22, 4.13, 9.67], [8.53, 8.36, 9.56], [9.6, 9.0, 2.18], [5.37, 5.01, 7.34], [8.13, 9.27, 6.96]], "C": [[8.42, 9.63, 5.43], [3.4, 1.72, 3.95], [8.67, 2.84, 7.35], [6.68, 2.75, 2.7], [1.68, 1.93, 9.25], [8.75, 1.39, 9.38], [5.62, 9.23, 6.46], [6.3, 5.16, 3.22], [7.46, 1.64, 2.75], [0.19, 7.15, 5.35], [1.16, 1.19, 0.46], [1.43, 6.15, 9.53], [9.3, 2.14, 8.35], [3.87, 2.71, 4.76], [4.26, 6.28, 2.75], [2.5, 7.19, 9.36], [4.83, 9.21, 4.18], [6.63, 9.29, 7.46], [3.03, 2.36, 9.16], [8.55, 4.17, 3.53], [0.09, 8.15, 4.38], [5.77, 6.05, 8.37], [1.97, 1.02, 1.59], [1.4, 0.73, 2.87], [1.05, 5.97, 1.09], [3.29, 8.39, 5.92], [6.51, 7.83, 1.14], [0.15, 6.64, 8.95], [4.89, 3.71, 8.12], [4.32, 8.44, 0.51], [7.33, 4.38, 6.27], [7.02, 8.51, 9.8], [2.19, 7.82, 6.79], [3.48, 3.1, 8.04], [0.01, 7.44, 7.8], [7.44, 1.48, 9.84], [9.57, 7.78, 3.07], [3.33, 1.42, 1.49], [6.23, 2.96, 8.2], [9.05, 5.56, 3.77], [3.85, 2.07, 0.38], [3.24, 6.65, 1.83], [6.1, 4.98, 5.95], [6.19, 9.02, 8.83], [3.12, 5.07, 4.75], [7.26, 4.05, 3.07], [4.78, 8.83, 9.14], [5.29, 2.6, 2.16], [6.36, 2.28, 9.44], [9.72, 3.39, 6.4], [9.7, 0.62, 0.28], [9.38, 9.24, 0.73], [7.29, 9.52, 4.65], [5.92, 9.34, 5.08], [0.8, 2.36, 8.27], [9.83, 0.35, 3.12], [3.35, 7.44, 0.6], [4.3, 8.83, 6.78], [2.55, 3.45, 7.0], [4.87, 9.77, 2.8], [8.93, 8.44, 8.0], [9.82, 9.71, 4.62], [8.96, 6.63, 0.01], [2.72, 7.88, 8.17], [9.44, 5.94, 1.3], [6.05, 6.41, 0.98], [4.15, 5.7, 4.11], [9.23, 6.46, 2.72], [5.2, 2.69, 0.57], [0.89, 7.43, 6.61], [5.7, 5.64, 9.72], [5.6, 5.93, 2.3], [1.92, 6.18, 2.09], [4.29, 1.34, 2.66], [1.16, 3.19, 7.19], [9.42, 5.91, 5.09], [9.47, 2.98, 3.66], [3.93, 8.59, 8.1], [0.97, 0.98, 5.16], [2.04, 1.11, 4.03], [7.35, 3.34, 7.3], [3.57, 8.65, 4.57]], "H": [[1.75, 5.2, 9.06], [4.87, 3.05, 4.48], [1.4, 0.8, 6.15], [0.59, 3.21, 3.26], [2.09, 5.14, 4.38], [7.26, 0.88, 0.83], [9.04, 4.92, 1.27], [6.95, 0.74, 2.45], [4.68, 3.46, 2.46], [8.03, 6.22, 9.5], [7.43, 9.39, 3.59], [6.24, 6.98, 8.09], [7.23, 7.85, 1.97], [2.85, 8.46, 3.79], [1.6, 6.09, 3.11]]}}, "density": {"method": "It's an input.", "g_per_cm3": 1.93}, "pressure": {"method": "The static pressure at that density, in r²SCAN+rVV10 by our DFT code.", "known_error": "It was within 1.5 GPa of VASP's in 19 films. It depends on the quench, and isn't a prediction of a deposited film's stress.", "gpa": -1.5}, "thermal_conductivity": {"method": "Calculated by the harmonic theory of Allen and Feldman, in r²SCAN+rVV10 without spin, by our plane-wave PAW DFT code. That relaxed the cell's atoms again at its volume, to 0.003 eV/Å, and found its force constants by perturbation theory, at 500 eV and the k-point (¼, ¼, ¼). They were interpolated to 4×4×4 wavevectors. The long-ranged forces of the Born charges are left out in this cell, where the filled and empty levels at that k-point, which may be a defect's, lie within 0.5 eV, and the levels there are smeared by 0.05 eV. A mode's diffusivity sums its couplings to the others by the heat flux, and we gave that sum's delta function a Gaussian's standard deviation of 2.6 meV, which is four spacings of the lower half of the modes. The modes have Bose–Einstein statistics, and the structure is frozen at every temperature. Anharmonicity, the long free paths of sound waves, any electrons' heat and a film's interfaces are left out.", "known_error": "It failed its check, and can read far too low. For 17 films of silicon nitride, silicon and carbon at room temperature, it gave a median 0.7 of the measured value, and 0.4 to 1.0 for eight in ten. It told them apart no better than one constant does. Hydrogenated silicon came out at a third of the measured value, and a bulk diamond-like carbon at under a tenth. Three carbon films read 0.8 to 1.5 at room temperature, and 0.4 to 0.9 at 100 K.", "cautions": ["Some of these results are doubtful; see the notes after them."], "at_300_k_w_per_m_k": 1.47, "along_x_y_and_z_at_300_k_w_per_m_k": [1.71, 0.859, 1.85], "by_temperature_w_per_m_k": {"100 K": 0.414, "150 K": 0.715, "200 K": 1.0, "250 K": 1.26, "300 K": 1.47, "400 K": 1.79, "500 K": 2.0, "600 K": 2.14}, "notes_on_the_results": {"cautions": ["In this cell, halving or doubling the Gaussian changes the value at 100 K by 13%."]}}, "notes_on_the_results": {"remarks": ["2 of the 6 melts ended with crystallites or stacked layers, and are left out."]}, "run_times": ["r²SCAN+rVV10 relaxation, perturbation theory and Allen–Feldman sums in our DFT code (108 atoms): 381 s on 16 vCPUs (AMD EPYC)."]}